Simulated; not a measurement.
{"material": "amorphous SiO₂/largely crystalline HfO₂ with an oxide layer of 75% Sn and 25% Ge", "family": "dipole layers between amorphous silica and largely crystalline hafnia", "design": {"dopant": "Sn", "codopant": "Ge", "share": 25}, "added_cations_1e14_per_cm2": {"Ge": 1.81, "Sn": 5.44}, "method": "Learned potentials made this structure. NEP89 quenched the two films, and PET-MAD relaxed them, and then, with every mass set to 25 u, melted the middle of the stack at 5000 K, held it at 3200 K for 4.5 ps, cooled it to 1400 K in 9 ps and then to 100 K, and relaxed it. r²SCAN at 500 eV (PAW, Γ point, dipole correction) then relaxed it for up to 12 steps, towards 0.12 eV/Å. Atoms tagged 0 stayed where the potentials put them, and those tagged 2 moved as one body. The undoped stacks' and crystalline oxides' values were calculated beforehand in the DFT code, with the same PAW files. A threshold shift is the vacuum step of a blank, which is the same stack with a layer of HfO₂, less this stack's.", "check_against_measurements": "This method missed its check: for six elements, differences between mean shifts were 0.32 V off, where 0.25 was allowed and predicting no change gives 0.44. That supports a large change's direction, and not its size. The other quantities are unchecked. No measured shift was compared for Ge. No measured shift was compared for Sn.", "limits": "There is no silicon channel, gate metal or fixed charge, and the layer was put at the interface by hand. The potentials have no explicit long-range electrostatics. PET-MAD's energies favour large dipoles more than r²SCAN's do, so it probably exaggerates differences between layers. The slab's free faces can set its gap. The melt's height is fixed by an assumed volume for each oxide, which the added thickness mostly repeats.", "note": "This is one small glass. Its step scatters from glass to glass by 0.6 to 1.2 V, depending on the layer, so only the mean of many is a prediction. A state's shares are as the DFT code divides it among the atoms, and another division would give other shares.", "zero_of_the_shifts": "The blank only adds HfO₂ to HfO₂, which should shift nothing, yet its vacuum step lies 0.26 ± 0.05 V from that of the stack with no layer, for an unknown cause. So the zero of these shifts is unsure by about that much, and those from the blank were mostly more negative than the measured ones.", "threshold_shift_of_all_cells_V": {"mean": 0.03, "standard_error": 0.074, "cells": 123, "mean_from_the_stack_with_no_layer": 0.295}, "r2SCAN": {"vacuum_step_hafnia_less_silica_eV": -2.12, "slab_gap_eV": 2.987, "highest_filled_state_shares": {"O": 0.96, "Si": 0.0, "Hf": 0.01, "Sn": 0.02, "Ge": 0.0}, "lowest_empty_state_shares": {"O": 0.58, "Si": 0.02, "Hf": 0.05, "Sn": 0.33, "Ge": 0.02}, "threshold_shift_V": 0.176, "largest_force_left_eV_per_angstrom": 0.071, "dopants": {"Ge": {"effective_coordination_number": 3.98, "oxygen_bond_angstrom": 1.754, "share_of_its_oxygens_on_Si": 0.25, "share_of_its_oxygens_on_Hf": 0.5}, "Sn": {"effective_coordination_number": 4.81, "oxygen_bond_angstrom": 2.028, "share_of_its_oxygens_on_Si": 0.32, "share_of_its_oxygens_on_Hf": 0.5}}, "Si_O_Si_bridges": 43, "oxygens_on_one_Si": 10, "O_O_bonds": 0}, "structure_from_the_learned_potentials": {"cell_angstrom": [10.5, 10.5, 29.0], "elements": "O O O O O Si Si O Si Si Si Si O O O O O O Si O O O Si O Si Si O Si Si O O O O O O Si O O O O Si O O O O Si Si Si O O O Si Si Si O O O O O O O Si O O O Si O O Si Si O O Hf Hf O Hf Hf O Hf O O O O O Hf O O O O Hf O O Hf Hf Hf Hf Hf O Hf O O Hf Hf O O O O O O O O Hf O O Hf O Hf O O O O O Hf O O Hf O O O O O Hf O O O O Hf O Hf O O O Hf O O Sn Sn O O O O Sn Sn Sn O Sn O O O O O Ge O O O O O Ge", "tags": "111000101010110100111100010011000101110011101011010100111101110001110000212121122211121111122121111122212111222222222221211111122122211121121222111111111111111111111111", "positions_angstrom": [[7.316, 0.688, 9.616], [0.967, 8.018, 9.088], [0.695, 8.752, 12.001], [3.056, 2.138, 5.16], [9.836, 2.84, 7.452], [6.588, 8.017, 8.409], [9.134, 6.229, 11.965], [6.633, 6.939, 7.205], [2.587, 8.256, 9.098], [5.746, 5.693, 6.717], [7.114, 4.14, 12.062], [9.728, 3.36, 5.898], [9.282, 9.721, 10.45], [10.465, 8.058, 15.143], [7.892, 8.933, 8.255], [1.295, 3.202, 11.775], [4.562, 0.267, 6.327], [6.863, 2.815, 7.393], [6.38, 6.943, 11.45], [0.482, 5.479, 15.596], [1.417, 2.532, 14.562], [6.38, 7.466, 9.918], [1.737, 2.535, 5.993], [1.404, 1.349, 7.07], [3.181, 6.99, 6.573], [0.514, 6.568, 9.7], [0.522, 5.616, 8.402], [4.098, 9.515, 7.194], [10.005, 9.881, 11.92], [3.608, 0.145, 13.293], [2.936, 9.624, 8.345], [5.341, 8.984, 8.083], [10.031, 4.957, 6.023], [2.661, 1.045, 10.968], [1.696, 6.51, 6.172], [1.183, 1.742, 11.032], [3.028, 8.393, 10.652], [2.809, 7.549, 13.134], [3.284, 7.019, 8.207], [5.412, 4.876, 8.078], [3.87, 1.153, 12.056], [0.566, 1.813, 9.543], [6.194, 5.305, 11.367], [1.871, 3.975, 6.762], [0.205, 0.836, 11.942], [6.883, 3.196, 5.798], [1.983, 7.775, 11.762], [10.096, 6.542, 14.76], [3.531, 8.483, 6.071], [4.128, 6.121, 16.97], [0.426, 2.668, 5.038], [4.33, 7.641, 13.701], [5.512, 3.273, 8.193], [0.095, 1.511, 8.025], [9.579, 6.478, 10.422], [7.835, 7.191, 12.144], [1.54, 6.379, 10.98], [10.245, 6.422, 13.123], [6.562, 4.777, 5.668], [5.33, 0.817, 11.42], [7.256, 2.685, 11.383], [8.508, 10.185, 9.092], [9.449, 0.382, 7.927], [4.343, 6.039, 5.993], [8.344, 2.953, 5.19], [6.378, 1.648, 10.512], [5.461, 2.664, 9.65], [5.305, 7.729, 12.391], [0.892, 5.282, 6.863], [4.426, 1.811, 5.951], [4.299, 2.592, 7.374], [5.72, 2.302, 5.103], [7.429, 1.739, 23.532], [0.328, 2.983, 19.661], [2.176, 0.595, 23.952], [0.602, 8.421, 19.746], [3.929, 1.746, 23.532], [5.508, 9.346, 20.321], [8.951, 0.327, 18.443], [2.173, 5.849, 23.96], [0.426, 2.999, 21.953], [9.176, 8.289, 23.901], [5.805, 6.792, 20.048], [4.992, 3.388, 18.072], [3.938, 3.107, 19.796], [5.681, 0.595, 23.955], [9.385, 10.361, 16.356], [7.371, 9.663, 18.346], [2.396, 4.196, 16.861], [7.25, 2.74, 19.794], [2.095, 10.422, 16.021], [0.424, 5.524, 22.145], [3.924, 6.999, 23.53], [4.377, 0.05, 19.026], [9.177, 9.657, 22.423], [5.68, 5.381, 18.46], [7.28, 8.243, 19.686], [5.786, 4.151, 20.338], [0.66, 9.277, 16.525], [6.657, 7.051, 17.738], [9.174, 5.847, 23.962], [0.426, 1.742, 23.533], [5.678, 9.66, 22.427], [5.581, 1.545, 19.872], [5.676, 5.851, 23.959], [1.896, 6.823, 19.935], [4.288, 2.459, 15.44], [2.06, 3.861, 20.224], [7.429, 0.274, 22.134], [5.676, 3.037, 23.907], [9.177, 3.034, 23.915], [2.176, 9.663, 22.423], [2.173, 8.29, 23.895], [0.425, 8.25, 21.942], [7.427, 6.996, 23.532], [0.425, 0.277, 22.137], [9.176, 4.406, 22.44], [7.436, 2.997, 21.954], [5.672, 8.291, 23.901], [4.844, 0.465, 17.052], [3.927, 8.251, 21.943], [0.197, 4.878, 18.378], [2.098, 5.864, 18.066], [4.2, 8.541, 18.197], [3.007, 1.434, 19.294], [6.017, 2.141, 16.615], [9.268, 4.239, 20.344], [7.431, 8.246, 21.945], [3.925, 5.523, 22.146], [8.506, 6.281, 15.077], [3.93, 0.277, 22.139], [5.676, 4.411, 22.437], [2.178, 3.036, 23.907], [9.135, 9.423, 20.256], [9.132, 1.731, 19.945], [3.778, 5.507, 19.274], [0.424, 6.998, 23.529], [4.948, 6.455, 14.656], [3.888, 7.561, 20.019], [9.175, 0.59, 23.953], [6.88, 1.161, 15.124], [7.428, 5.523, 22.146], [2.173, 4.41, 22.436], [3.928, 2.999, 21.95], [8.646, 4.688, 12.139], [7.781, 4.496, 15.04], [0.57, 3.481, 16.117], [1.182, 7.654, 17.703], [2.405, 9.323, 20.235], [3.805, 2.652, 12.672], [9.114, 3.245, 15.674], [4.064, 4.611, 15.51], [3.76, 0.454, 15.225], [8.043, 10.083, 14.891], [0.285, 2.322, 17.798], [5.379, 7.864, 16.429], [6.87, 8.637, 15.348], [2.876, 4.827, 13.931], [8.951, 9.848, 13.155], [6.127, 4.308, 16.168], [0.309, 9.945, 18.428], [9.123, 5.402, 19.002], [7.521, 1.849, 17.956], [4.246, 8.805, 14.965], [7.66, 4.577, 18.491], [6.609, 3.957, 13.582], [9.122, 7.069, 19.411], [2.274, 3.344, 13.249]]}, "structure_after_r2SCAN": {"cell_angstrom": [10.5, 10.5, 29.0], "elements": "O O O O O Si Si O Si Si Si Si O O O O O O Si O O O Si O Si Si O Si Si O O O O O O Si O O O O Si O O O O Si Si Si O O O Si Si Si O O O O O O O Si O O O Si O O Si Si O O Hf Hf O Hf Hf O Hf O O O O O Hf O O O O Hf O O Hf Hf Hf Hf Hf O Hf O O Hf Hf O O O O O O O O Hf O O Hf O Hf O O O O O Hf O O Hf O O O O O Hf O O O O Hf O Hf O O O Hf O O Sn Sn O O O O Sn Sn Sn O Sn O O O O O Ge O O O O O Ge", "tags": "111000101010110100111100010011000101110011101011010100111101110001110000212121122211121111122121111122212111222222222221211111122122211121121222111111111111111111111111", "positions_angstrom": [[7.375, 0.662, 9.56], [0.983, 8.017, 9.112], [0.767, 8.619, 11.984], [3.056, 2.138, 5.16], [9.836, 2.84, 7.452], [6.588, 8.017, 8.409], [9.148, 6.023, 11.89], [6.633, 6.939, 7.205], [2.603, 8.251, 9.097], [5.746, 5.693, 6.717], [7.101, 3.981, 11.977], [9.728, 3.36, 5.898], [9.342, 9.63, 10.391], [10.642, 7.676, 15.024], [7.892, 8.933, 8.255], [1.393, 3.053, 11.711], [4.562, 0.267, 6.327], [6.863, 2.815, 7.393], [6.41, 6.769, 11.378], [0.696, 5.075, 15.394], [1.634, 2.201, 14.411], [6.428, 7.388, 9.89], [1.737, 2.535, 5.993], [1.404, 1.349, 7.07], [3.181, 6.99, 6.573], [0.541, 6.552, 9.689], [0.522, 5.616, 8.402], [4.098, 9.515, 7.194], [10.075, 9.732, 11.85], [3.693, -0.168, 13.131], [2.936, 9.624, 8.345], [5.341, 8.984, 8.083], [10.031, 4.957, 6.023], [2.622, 0.815, 10.879], [1.696, 6.51, 6.172], [1.195, 1.597, 10.995], [3.082, 8.333, 10.644], [2.861, 7.34, 13.103], [3.284, 7.019, 8.207], [5.412, 4.876, 8.078], [3.893, 0.852, 11.892], [0.54, 1.773, 9.544], [6.192, 5.137, 11.258], [1.871, 3.975, 6.762], [0.224, 0.709, 11.932], [6.883, 3.196, 5.798], [2.058, 7.657, 11.733], [10.26, 6.166, 14.655], [3.531, 8.483, 6.071], [4.317, 5.675, 16.81], [0.426, 2.668, 5.038], [4.401, 7.402, 13.621], [5.512, 3.273, 8.193], [0.095, 1.511, 8.025], [9.604, 6.433, 10.396], [7.84, 6.953, 12.14], [1.6, 6.296, 10.918], [10.292, 6.114, 13.018], [6.562, 4.777, 5.668], [5.301, 0.537, 11.16], [7.169, 2.468, 11.449], [8.548, 10.152, 9.072], [9.449, 0.382, 7.927], [4.343, 6.039, 5.993], [8.344, 2.953, 5.19], [6.353, 1.522, 10.436], [5.482, 2.629, 9.639], [5.322, 7.542, 12.296], [0.892, 5.282, 6.863], [4.426, 1.811, 5.951], [4.299, 2.592, 7.374], [5.72, 2.302, 5.103], [7.639, 1.182, 23.344], [0.551, 2.453, 19.466], [2.386, 0.038, 23.763], [0.804, 7.929, 19.546], [4.139, 1.189, 23.344], [5.694, 8.822, 20.139], [9.118, -0.173, 18.29], [2.384, 5.292, 23.771], [0.636, 2.442, 21.765], [9.386, 7.732, 23.713], [6.006, 6.29, 19.853], [5.175, 2.914, 17.909], [4.128, 2.62, 19.621], [5.891, 0.038, 23.767], [9.554, 9.943, 16.232], [7.523, 9.183, 18.188], [2.606, 3.756, 16.676], [7.459, 2.245, 19.621], [2.236, 10.103, 15.869], [0.634, 4.967, 21.957], [4.134, 6.442, 23.341], [4.586, -0.423, 18.861], [9.387, 9.1, 22.235], [5.88, 4.9, 18.266], [7.482, 7.722, 19.48], [5.995, 3.646, 20.154], [0.861, 8.891, 16.379], [6.853, 6.586, 17.551], [9.384, 5.29, 23.774], [0.636, 1.185, 23.344], [5.888, 9.103, 22.238], [5.789, 1.051, 19.69], [5.886, 5.294, 23.771], [2.089, 6.326, 19.734], [4.503, 2.089, 15.255], [2.255, 3.37, 20.05], [7.639, -0.283, 21.946], [5.886, 2.48, 23.718], [9.387, 2.477, 23.727], [2.386, 9.106, 22.235], [2.383, 7.733, 23.707], [0.636, 7.693, 21.754], [7.637, 6.439, 23.343], [0.636, -0.28, 21.949], [9.386, 3.849, 22.252], [7.646, 2.44, 21.765], [5.883, 7.734, 23.713], [5.012, 0.082, 16.889], [4.137, 7.694, 21.755], [0.414, 4.395, 18.146], [2.311, 5.422, 17.865], [4.403, 8.088, 17.999], [3.197, 0.95, 19.122], [6.2, 1.724, 16.475], [9.502, 3.733, 20.14], [7.641, 7.689, 21.757], [4.135, 4.966, 21.958], [8.7, 5.894, 15.09], [4.14, -0.28, 21.951], [5.886, 3.854, 22.249], [2.388, 2.48, 23.719], [9.326, 8.887, 20.069], [9.344, 1.233, 19.769], [3.977, 5.022, 19.092], [0.635, 6.441, 23.341], [5.058, 6.209, 14.541], [4.093, 7.066, 19.834], [9.385, 0.033, 23.765], [7.05, 0.811, 14.939], [7.638, 4.966, 21.957], [2.384, 3.853, 22.248], [4.138, 2.442, 21.762], [8.656, 4.474, 11.949], [7.965, 4.123, 14.941], [0.753, 3.09, 15.972], [1.408, 7.234, 17.517], [2.621, 8.813, 20.054], [3.927, 2.352, 12.512], [9.296, 2.847, 15.501], [4.284, 4.216, 15.336], [3.893, 0.127, 15.059], [8.183, 9.723, 14.794], [0.49, 1.863, 17.593], [5.555, 7.463, 16.283], [7.05, 8.255, 15.25], [3.113, 4.546, 13.786], [9.011, 9.575, 13.049], [6.313, 3.922, 16.068], [0.501, 9.497, 18.287], [9.342, 4.888, 18.793], [7.707, 1.361, 17.789], [4.416, 8.549, 14.873], [7.862, 4.083, 18.306], [6.652, 3.894, 13.527], [9.326, 6.555, 19.193], [2.442, 3.09, 13.121]]}, "run_times": ["melt and quench of 2 cells with the learned potential PET-MAD, 64 runs (168 atoms): 3,478 to 8,667 s each on 4 vCPUs (AMD EPYC).", "r²SCAN relaxation, 128 runs (168 atoms): 98 to 833 s each on 16 vCPUs (AMD EPYC, Intel Xeon).", "HSE06 single point, 4 runs (168 atoms): 520 to 907 s each on 16 vCPUs (AMD EPYC, Intel Xeon)."]}